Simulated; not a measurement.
{"formula": "InTiVCl6", "space_group": "C2/c", "property": "magnetic ordering temperature, exchange couplings and magnons", "method": {"name": "r²SCAN+U+rVV10 (U = 1.4 eV on Ti and 1 eV on V) fit to collinear orders' energies, with a classical Monte Carlo", "program": "The DFT code and UppASD 6.0.2", "known_error": "On oxides and fluorides with a U it was mostly too low, and came within a quarter of the measured ordering temperature for 7 of 9 in our first test but only 1 of 11 in a second, where it gave 0.1 to 2 times the measured one, and it was far too high for a ferromagnetic iodide."}, "notes": ["The couplings are from the energies of collinear orders, with the relaxed crystal held. 17 runs were made, in cells of up to 72 atoms. The k-meshes have 6 to 12 points.", "The Curie–Weiss temperature is much rougher than an ordering temperature, and can have the wrong sign where couplings compete.", "A coupling's neighbours are the number of such pairs that an atom of its first site has, on average.", "With a U the couplings and magnons may still be too strong. Classical spins order too low, which can hide that in the temperature.", "The remaining notes are on the crystal's structure and ground state.", "The crystal's structure is within 0.1 Å of space group P-31c.", "In our tests on five chlorides and bromides, the gap in r²SCAN with a U was up to 1.5 eV too narrow.", "r²SCAN+U+rVV10 can choose the wrong magnetic order, or give one to a crystal that really has none.", "With a U, an order of the d orbitals can distort a crystal far more than it really does."], "caution": "Some of these results are doubtful; see the notes after them.", "structure": {"cell": {"a": 6.389, "b": 11.056, "c": 13.727, "beta": 90.06}, "sites": [["In", "4a", 0, 0, 0], ["Ti", "4e", 0, 0.3349, 0.25], ["V", "4e", 0, 0.6691, 0.25], ["Cl", "8f", 0.1327, 0.4991, 0.3516], ["Cl", "8f", 0.1787, 0.1869, 0.3513], ["Cl", "8f", 0.1879, 0.1823, 0.8532]], "relaxed_in": "r²SCAN+U+rVV10 (U = 1.4 eV on Ti and 1 eV on V)", "starting_structure": "a calculated one from the Alexandria database"}, "values": {"neel_temperature_K": 10, "mean_field_temperature_K": 30, "curie_weiss_temperature_K": 10, "model_keeps_the_order": true, "magnon_bandwidth_meV": 19, "fastest_magnon_speed_km_per_s": 1.5, "mean_spins_with_what_they_induce_μB": {"Ti": 1.0, "V": 3.0}, "chief_couplings": [{"pair": "Ti–V", "distance_Å": 3.69, "neighbours": 2, "spins": "parallel", "J_meV": 3.08}, {"pair": "Ti–V", "distance_Å": 3.69, "neighbours": 1, "spins": "opposed", "J_meV": -1.67}]}, "ground_state": {"method": "r²SCAN+U+rVV10", "program": "dft", "energy_above_hull_meV_per_atom": 23, "magnetic_order": "antiferromagnetic"}, "notes_on_the_results": {"notes": ["They are fitted to E = −Σ J e·e over pairs of unit vectors, so a positive J favours parallel spins. There are 7 couplings, out to 6.9 Å, which take in those of longer bonds. Of the couplings, 5 are too small to tell from none, and taken as none. The fit misses the energies by 0.14 meV per spin, where those energies span 8.0 meV per spin. So large a misfit could hide weak couplings that matter, so the results are rough.", "All of one atom's couplings add up to: Ti +7.82, V +7.82 meV. In such a sum each counts as positive where it favours this order. In the model, parallel spins lie 1.7 meV per spin above this order, with the structure held.", "In the model this order is stable against every small turn, so no spiral, canting or other order lies lower.", "In one direction its order has next to no stiffness, since its layers or chains are hardly coupled or since couplings cancel, and a lone layer or chain of such spins never quite orders. So the Monte Carlo's figure is only an estimate: the temperature at which the order spreads across the finite sample that was simulated, or across one of its layers. Whether and where the real crystal orders would depend on its anisotropy and on quantum fluctuations, which are left out.", "The magnons are from linear spin-wave theory without anisotropy. The long waves' speed in the slowest direction couldn't be settled.", "With the same couplings, quantum spins that all had one S would have mean-field and Curie–Weiss temperatures (S + 1)/S times as large as these classical ones. But the model's moments differ in size, and if the real spins do too, no such factor holds.", "The remaining notes are on the crystal's structure and ground state.", "The crystal's relaxation began in space group P-31c with 18 atoms in the primitive cell, and didn't keep that symmetry."]}, "run_times": {"this_property": ["r²SCAN+U+rVV10 single point, 17 runs (spin-polarised): from 21 s (36 atoms, 12 k-points) to 2.9 min (72 atoms, 8 k-points) on 16 vCPUs (Intel Xeon), summing to 17 min.", "UppASD, classical Heisenberg Monte Carlo temperature scan with the model's ground state and spin waves (8 spins and 12 couplings per cell, supercells of some thousands of spins): 24 s on 16 vCPUs (Intel Xeon).", "Together these used 4.8 vCPU-hours."]}}